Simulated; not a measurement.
{"formula": "V2O5", "space_group": "P2_1/c", "property": "effective masses", "method": {"name": "r²SCAN+rVV10 without spin–orbit coupling or phonons, as the bare bands' conductivity masses, averaged over each edge's carriers at 300 K", "program": "The DFT code and BoltzTraP2 26.3.1", "known_error": "We have no test on bands as narrow as its holes', whose masses depend strongly on the functional, and whose real carriers often hop as small polarons, while in our tests the electrons' masses of 12 semiconductors were 8% off HSE06's."}, "notes": ["A carrier's mass is the harmonic mean over directions.", "The distance to the next band is the least at one k-point, among the states within 0.1 eV of the edge.", "The remaining notes are on the crystal's structure and ground state.", "In our tests on thirteen oxides of pentavalent V, the gap in r²SCAN was from 13% narrower than the measured one to 30% wider, and more often wider."], "caution": "The crystal's structure or ground state is in some doubt; see the notes after the results.", "values": {"electron_mass_mₑ": 1.1, "electron_masses_by_direction_mₑ": {"along b": 0.74, "at 20° from the normal to the bc plane": 0.87, "at 20° from c": 3.6}, "electron_mass_within_layers_mₑ": 0.8, "electron_density_of_states_mass_mₑ": 1.3, "effective_density_of_conduction_states_at_300_K_per_cm3": 3.7e+19, "conduction_bottom_at": "Γ", "distance_to_the_next_conduction_band_eV": 0.04, "hole_mass_mₑ": 5.2, "hole_masses_by_direction_mₑ": {"at 32° from the normal to the ab plane": 2.6, "at 32° from a": 10, "along b": 11}, "hole_mass_within_layers_mₑ": 4.3, "hole_density_of_states_mass_mₑ": 12, "effective_density_of_valence_states_at_300_K_per_cm3": 9.9e+20, "valence_top_at": "Γ", "distance_to_the_next_valence_band_eV": 0.0}, "structure": {"cell": {"a": 5.078, "b": 5.363, "c": 7.907, "beta": 114.57}, "sites": [["V", "4e", 0.2901, 0.0352, 0.219], ["O", "2a", 0, 0, 0], ["O", "4e", 0.1864, 0.5587, 0.8712], ["O", "4e", 0.4305, 0.1573, 0.7801]], "relaxed_in": "r²SCAN+rVV10", "starting_structure": "a calculated one from the Alexandria database"}, "ground_state": {"method": "r²SCAN+rVV10", "program": "dft", "energy_above_hull_meV_per_atom": 63, "magnetic_order": "none"}, "notes_on_the_results": {"notes": ["The remaining notes are on the crystal's structure and ground state.", "The crystal lies 63 meV per atom above another structure of this formula, one from our own calculations in space group P4/n.", "Another structure of this formula, a measured one (COD 2020756) in space group Pmmn, lies 49 meV per atom below the crystal."]}, "run_times": {"this_property": ["r²SCAN+rVV10 single point with band energies, 5 runs (14 atoms, 48 k-points): from 7 s (bands at 84 k-points) to 14 s (bands at 320 k-points) on 16 vCPUs (AMD EPYC), summing to 51 s.", "BoltzTraP2, band interpolation and Boltzmann transport (14 atoms, 7 bands, 606 irreducible k-points): 10 s on 4 vCPUs (Intel Xeon).", "Together these used 14 vCPU-minutes."]}}